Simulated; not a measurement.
{"formula": "AlCr3VTe8", "space_group": "R3m", "property": "Bader charges", "method": {"name": "r²SCAN+rVV10, with Bader's analysis of the density", "program": "our DFT code", "known_error": "In our tests on over 100 crystals, our DFT code's and VASP's mean charges of an element differed by 0.01 e in the median, and by about 0.3 e at most, in perchlorates, where our DFT code's match a calculation with all the electrons."}, "notes": ["Sites are numbered by element in the order of the structure's list, and are given only where an element's atoms differ by 0.05 e or more.", "A Bader charge is not an oxidation state: in a salt it's usually smaller, and in an alloy it also counts how the atoms share the space.", "Our own script averages the atoms' charges, and gives any maximum of the density on a bond between two like atoms of a non-metal or metalloid to those atoms.", "Electrons between the atoms, as in an electride, count as an atom's unless the density has a maximum there.", "The values leave out spin–orbit coupling.", "The remaining notes are on the crystal's structure and ground state.", "r²SCAN+rVV10 can give a metal moments that are too large, or that the real one lacks, and can choose the wrong order."], "caution": "The crystal's structure or ground state is in some doubt; see the notes after the results.", "structure": {"cell": {"a": 7.94, "c": 19.205}, "sites": [["Al", "3a", 0, 0, 0], ["Cr", "9b", 0.1572, 0.8428, 0.4584], ["V", "3a", 0, 0, 0.6057], ["Te", "3a", 0, 0, 0.3751], ["Te", "3a", 0, 0, 0.864], ["Te", "9b", 0.1514, 0.8486, 0.7074], ["Te", "9b", 0.165, 0.835, 0.2031]], "relaxed_in": "r²SCAN+rVV10", "starting_structure": "a calculated one, made by putting other elements into a structure from the Materials Project or the Crystallography Open Database and relaxing it with the learned potential PET-OMat"}, "values": {"mean_charges_e": {"Al": 1.95, "Cr": 0.99, "V": 1.15, "Te": -0.76}, "charges_of_unlike_sites_e": {"Te1": -0.59, "Te2": -0.94, "Te3": -0.91, "Te4": -0.61}, "mean_basin_volumes_Å3": {"Al": 8.9, "Cr": 12.2, "V": 12.0, "Te": 36.5}}, "ground_state": {"method": "r²SCAN+rVV10", "program": "our DFT code", "energy_above_hull_meV_per_atom": 30, "magnetic_order": "ferromagnetic"}, "notes_on_the_results": {"notes": ["The remaining notes are on the crystal's structure and ground state.", "The V ions lie on a symmetry axis and, by a rough count from the net moment, may have their d level partly filled, and no run started from a Jahn–Teller distortion that alternates from ion to ion. So r²SCAN+rVV10 could have missed a gap that needs such a distortion, or an order of the orbitals or charges.", "Spin–orbit coupling takes the ground state's density of states at the Fermi level from 0.18 to 0.23 per eV per atom."]}, "run_times": {"this_property": ["Our DFT code, r²SCAN+rVV10 single point with Bader charges (13 atoms, 400 k-points, spin-polarised): 74 s on 16 vCPUs (AMD EPYC)."]}}